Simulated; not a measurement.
{"formula": "Sr2InNpO6", "space_group": "P2_1/c", "property": "altermagnetism and spin splitting", "method": {"name": "r²SCAN+U (U = 1 eV on Np)", "program": "dft", "known_error": "Its classing of a given order agreed with a second analysis for all 137 antiferromagnets in our tests, so it is as sure as the calculated order and structure."}, "notes": ["These values belong to the calculated collinear order, which may well not be the real one, and another order would have others.", "The values leave out spin–orbit coupling.", "The remaining notes are on the crystal's structure and ground state.", "The moments on neptunium are the spins alone, without the orbital moment, which opposes the spin and is usually as large or larger. The real moments on neptunium, and their order, may be quite different, or they may vanish.", "With spin–orbit coupling a gap in r²SCAN+U is usually too narrow, so it needn't be nearer the real one than the gap without.", "r²SCAN+U can choose the wrong magnetic order, or give one to a crystal that really has none."], "caution": "The crystal's structure or ground state is in some doubt; see the notes after the results.", "structure": {"cell": {"a": 5.896, "b": 5.959, "c": 10.191, "beta": 125.24}, "sites": [["Sr", "4e", 0.2383, 0.0403, 0.7484], ["In", "2a", 0, 0, 0], ["Np", "2d", 0.5, 0, 0.5], ["O", "4e", 0.1618, 0.2066, 0.4548], ["O", "4e", 0.2445, 0.712, 0.4517], ["O", "4e", 0.344, 0.0292, 0.2539]], "relaxed_in": "r²SCAN+U (U = 1 eV on Np)", "starting_structure": "a calculated one from the Alexandria database"}, "values": {"is_altermagnet": false, "largest_spin_moment_within_a_sphere_μB": 1.83, "best_other_order_less_best_altermagnet_meV_per_magnetic_atom": -1.3}, "ground_state": {"method": "r²SCAN+U", "program": "dft", "energy_above_hull_meV_per_atom": 10, "magnetic_order": "antiferromagnetic", "kind_of_order_is_decided_in_this_method": false}, "notes_on_the_results": {"notes": ["In the calculated order, spins are opposed in 3/5 of the Np–Np pairs at 5.90 Å and in none at 5.96 Å. The real crystal's pattern can be another.", "It isn't an altermagnet, since a translation takes one spin's atoms to the other's, which makes the two spins' bands the same at every k-point. Of the orders that were searched, the best altermagnet lies 1.3 meV per Np higher. That compares the best order of each sort on the structure and k-points of the search's rougher runs, and so leaves out what each gains by relaxing.", "The remaining notes are on the crystal's structure and ground state.", "The magnetic order is undecided, since the lowest states are too close to rank with confidence.", "The gap depends on the order: in r²SCAN+U and on the same k-points, another state, with a net moment of 2.0 μB per formula unit, has a gap that is 0.23 eV narrower.", "The ground state's band edges weren't searched for again with spin–orbit coupling, so its gap with that may be too wide."]}}